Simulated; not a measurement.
{"formula": "CdGa2SnAs4", "space_group": "I-42m", "property": "surface energy and band edges", "of": {"face": "(0 0 1)", "termination": "half a plane of Ga, with 2 As at 1.35 Å beneath it as cut"}, "method": {"name": "r²SCAN+rVV10 on a slab, with HSE06 for the band edges that are marked so", "program": "dft", "known_error": "In our tests on ten faces, ionisation energies were on average 0.4 eV off in HSE06 and 0.8 in r²SCAN, and up to 1.1 and 1.7 too low (MgO), and seven faces' affinities 0.3 and 0.4 eV off on average, and up to 0.9 and 1.2; the surface energy is untested."}, "notes": ["The cut leaves half of one plane on each side, and a face that ends in a whole plane can have very different values.", "The cut breaks 11.7 Ga–As (2.47 Å) bonds per nm², for the two new faces together.", "The slab is bare and stoichiometric. A learned potential (PET-OMat) chose its cut and starting positions, from which r²SCAN+rVV10 relaxed it, with its middle held. A reconstruction may have been missed.", "The remaining notes are on the crystal's structure and ground state.", "The ground state's two gaps alone don't show whether spin–orbit coupling has inverted the bands.", "With spin–orbit coupling a gap in r²SCAN+rVV10 is usually too narrow, unless the bands are inverted, so it needn't be nearer the real one than the gap without."], "caution": "Some of these results are doubtful; see the notes after them.", "values": {"surface_energy_J_per_m2": 0.88, "ionisation_energy_eV": 4.83, "electron_affinity_eV": 4.56, "ionisation_energy_hse06_eV": 4.96, "electron_affinity_hse06_eV": 4.32, "gap_at_face_eV": 0.27, "tensile_surface_stress_averaged_over_directions_N_per_m": 0.0, "outer_atoms_move_out_from_slab_middle_A": {"Ga": -1.23}}, "structure": {"cell": {"a": 5.852, "c": 11.732}, "sites": [["Cd", "2a", 0, 0, 0], ["Ga", "4d", 0, 0.5, 0.25], ["Sn", "2b", 0, 0, 0.5], ["As", "8i", 0.2502, 0.2502, 0.1346]], "relaxed_in": "r²SCAN+rVV10", "starting_structure": "a calculated one from the Alexandria database", "slab": {"atoms": 32, "thickness_A": 23.5, "surface_cell": {"a": 5.85, "b": 5.85, "gamma": 90.0}}}, "ground_state": {"method": "r²SCAN+rVV10", "program": "dft", "energy_above_hull_meV_per_atom": 24, "magnetic_order": "none"}, "notes_on_the_results": {"notes": ["Relaxing moves Ga atoms by up to 1.2 Å, so the values are of a face that has rearranged, and may no longer end as it was cut.", "The values leave out spin–orbit coupling, which takes the crystal's gap from 0.27 to 0.17 eV, and can move both band edges. If it inverts the bands, the real face may have states that cross the gap.", "The remaining notes are on the crystal's structure and ground state.", "In r²SCAN+rVV10, a gap as narrow as this crystal's is often half the real one, or less."]}, "run_times": {"this_property": ["The learned potential PET-OMat, first guess at the structure, which DFT may not use (8 atoms): 11 s on 4 vCPUs (AMD EPYC).", "The learned potential PET-OMat, screening and relaxations of candidate slabs, 3 runs (at most 128 atoms): from 51 s (1 face) to 4.3 min (13 faces) on 16 vCPUs (AMD EPYC), summing to 6.5 min.", "r²SCAN+rVV10 single point, 13 runs: from 20 s (8 atoms, 1,024 k-points) to 2.0 min (40 atoms, 64 k-points, cell with vacuum) on 16 vCPUs (AMD EPYC), summing to 13 min.", "r²SCAN+rVV10 single point, 6 runs: from 22 s (8 atoms, 144 k-points) to 54 s (16 atoms, 105 k-points) on 4 vCPUs (AMD EPYC), summing to 3.6 min.", "r²SCAN+rVV10 relaxation in a fixed cell, 6 runs (cell with vacuum): from 25 s (32 atoms, 16 k-points, 2 steps) to 2.2 min (40 atoms, 16 k-points, 8 steps) on 16 vCPUs (AMD EPYC), summing to 8.3 min.", "r²SCAN+rVV10 single point with band energies, 3 runs (cell with vacuum): from 49 s (32 atoms, 25 k-points, bands at 28 k-points) to 3.5 min (64 atoms, 15 k-points, bands at 18 k-points) on 16 vCPUs (AMD EPYC), summing to 5.8 min.", "r²SCAN+rVV10 single point with band energies, 2 runs (8 atoms, bands at 1 k-point): 10 s (75 k-points) and 11 s (5×5×5 k-mesh) on 4 vCPUs (AMD EPYC).", "HSE06 single point (8 atoms, 75 k-points): 20 s on 16 vCPUs (AMD EPYC).", "HSE06 single point with band energies (8 atoms, 75 k-points, bands at 3 k-points): 35 s on 16 vCPUs (AMD EPYC).", "HSE06 single point, 2 runs (24 atoms, 9 k-points, cell with vacuum): 5.4 to 9.3 min each on 16 vCPUs (AMD EPYC).", "HSE06 single point (48 atoms, 6 k-points, cell with vacuum): 48 min on 32 vCPUs (AMD EPYC).", "Together these used 39 vCPU-hours.", "These runs were for 5 cuts of its faces together."]}}